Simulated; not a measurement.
{"formula": "Mn3C", "space_group": "Pnma", "property": "plasma frequency and Fermi velocity", "method": {"name": "r²SCAN", "program": "The DFT code and BoltzTraP2 26.3.1", "known_error": "In our tests on 28 metals, its plasma frequencies missed the measured ones by 13% in the median and were mostly too high, most of all in the magnets Fe and FeSn, at 1.7 and 2.6 times the measured."}, "notes": ["BoltzTraP2 interpolated the bands from 525 irreducible k-points. The sums over the Fermi surface are at 300 K, without spin–orbit coupling. The plasma frequency is Drude's, unscreened. All electrons are taken to have one mean free path λ, which isn't calculated. Correlations that make electrons heavier are left out.", "These are the figures of the magnetic order that is given, and can change much with that order.", "The remaining notes are on the crystal's structure and ground state.", "A real form can lie above another if it is made at high pressure or temperature. DFT can also misrank two forms, as r²SCAN puts rutile above anatase, and hcp Co above bcc.", "r²SCAN can give a metal moments that are too large, or that the real one lacks, and can choose the wrong order."], "caution": "The crystal's structure or ground state is in some doubt; see the notes after the results.", "values": {"plasma_frequency_eV": 2.4, "rms_fermi_velocity_1e5_m_per_s": 2.17, "resistivity_times_mean_free_path_1e-16_ohm_m2": 20.1, "lowest_plasma_frequency_eV": 2.32, "highest_plasma_frequency_eV": 2.49, "resistivity_times_mean_free_path_along_best_axis_1e-16_ohm_m2": 19.6, "resistivity_times_mean_free_path_along_worst_axis_1e-16_ohm_m2": 21.0, "spin_polarisation_of_current_percent": -9}, "structure": {"cell": {"a": 5.211, "b": 7.033, "c": 4.684}, "sites": [["Mn", "4c", 0.0439, 0.25, 0.1677], ["Mn", "8d", 0.1744, 0.0701, 0.6677], ["C", "4c", 0.3748, 0.25, 0.9337]], "relaxed_in": "r²SCAN", "starting_structure": "a calculated one from the Materials Project"}, "ground_state": {"method": "r²SCAN", "program": "dft", "energy_above_hull_meV_per_atom": 98, "magnetic_order": "ferrimagnetic", "kind_of_order_is_decided_in_this_method": false}, "notes_on_the_results": {"notes": ["The plasma frequency is 2.49 eV along c, 2.38 along a and 2.32 along b, with a root mean square of 2.40.", "The resistivity times λ is 19.6 × 10⁻¹⁶ Ω m² along c, 19.9 along b and 21.0 along a, with a harmonic mean of 20.1.", "The mean plasma frequency is 1.62 eV for the majority spin and 1.77 eV for the minority spin, which add in squares. In these sums the two spins have 0.20 and 0.30 states per eV and atom, with root-mean-square velocities of 2.32 and 2.07 × 10⁵ m/s. With one relaxation time, the current's spin polarisation is 9%, in favour of the minority spin.", "The remaining notes are on the crystal's structure and ground state.", "Another structure of this formula, one built by analogy with a form of Fe₃C, in space group P6_322, lies 29 meV per atom below the crystal.", "The magnetic order is undecided, since the lowest states are too close to rank with confidence."]}, "run_times": {"this_property": ["r²SCAN single point with band energies, 6 runs (16 atoms, 490 k-points, spin-polarised): from 87 s (bands at 263 k-points) to 2.0 min (bands at 216 k-points) on 16 vCPUs, summing to 10 min.", "BoltzTraP2, band interpolation and Boltzmann transport, 3 runs (16 atoms, 15 bands): from 4 s (84 irreducible k-points) to 7 s (525 irreducible k-points) on 4 vCPUs (AMD EPYC), summing to 16 s.", "Together these used 2.8 vCPU-hours."]}}